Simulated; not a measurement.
{"formula": "Na2PdIn8", "space_group": "P4/mmm", "property": "plasma frequency and Fermi velocity", "method": {"name": "r²SCAN", "program": "The DFT code and BoltzTraP2 26.3.1", "known_error": "In our tests on 28 metals, its plasma frequencies missed the measured ones by 13% in the median and were mostly too high, most of all in the magnets Fe and FeSn, at 1.7 and 2.6 times the measured."}, "notes": ["BoltzTraP2 interpolated the bands from 1320 irreducible k-points. The sums over the Fermi surface are at 300 K, without spin–orbit coupling. The plasma frequency is Drude's, unscreened. All electrons are taken to have one mean free path λ, which isn't calculated. Correlations that make electrons heavier are left out."], "values": {"plasma_frequency_eV": 6.2, "rms_fermi_velocity_1e5_m_per_s": 10.1, "resistivity_times_mean_free_path_1e-16_ohm_m2": 13.5, "lowest_plasma_frequency_eV": 5.25, "highest_plasma_frequency_eV": 6.63, "resistivity_times_mean_free_path_along_best_axis_1e-16_ohm_m2": 12.1, "resistivity_times_mean_free_path_along_worst_axis_1e-16_ohm_m2": 18.0}, "structure": {"cell": {"a": 4.663, "c": 12.181}, "sites": [["Na", "2g", 0, 0, 0.3111], ["Pd", "1a", 0, 0, 0], ["In", "2e", 0, 0.5, 0.5], ["In", "2h", 0.5, 0.5, 0.3069], ["In", "4i", 0, 0.5, 0.1259]], "relaxed_in": "r²SCAN", "starting_structure": "a calculated one from the Alexandria database"}, "ground_state": {"method": "r²SCAN", "program": "dft", "energy_above_hull_meV_per_atom": 29, "magnetic_order": "none"}, "notes_on_the_results": {"notes": ["The plasma frequency is 6.63 eV in the ab plane and 5.25 along c, with a root mean square of 6.20. On their own k-mesh, these sums have 0.35 states per eV and atom at the Fermi level.", "The resistivity times λ is 12.1 × 10⁻¹⁶ Ω m² in the ab plane and 18.0 along c, with a harmonic mean of 13.5."]}, "run_times": {"this_property": ["r²SCAN single point with band energies (11 atoms, 196 k-points, bands at 40 k-points): 30 s on 4 vCPUs (Intel Xeon).", "r²SCAN single point with band energies, 8 runs (11 atoms, 196 k-points): from 15 s (bands at 90 k-points) to 60 s (bands at 1,320 k-points) on 16 vCPUs (Intel Xeon), summing to 3.6 min.", "BoltzTraP2, band interpolation and Boltzmann transport, 5 runs (11 atoms, 8 bands): from 8 s (40 irreducible k-points) to 19 s (1,320 irreducible k-points) on 4 vCPUs (AMD EPYC), summing to 60 s.", "Together these used 64 vCPU-minutes."]}}